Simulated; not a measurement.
{"formula": "NiAlCrO4", "space_group": "P4_122", "property": "phonon spectrum", "method": {"name": "harmonic phonons by finite displacements in r²SCAN+U", "program": "The DFT code for the forces and phonopy 4.13 for the interpolation, with our own scripts for the force constants and sums", "known_error": "In our tests of r²SCAN on magnetic insulators, mostly with a U, the highest optical frequency at Γ, without any longitudinal shift, was typically 1% from the measured one and at worst 35% (17 crystals), and the entropy, which lacks the spins' part, up to 22% too low (4)."}, "notes": ["The force constants are from frozen waves at 6 distinct wavevectors, on a superlattice that is at least 11 Å across.", "Its magnetic state has less symmetry than its space group, as has any distortion that comes with it, which can split modes, and where it makes two kinds of one named point, the softer is listed.", "The LO–TO splitting is from Born charges and ε∞ found by perturbation theory with PBEsol+U, on the crystal as relaxed in PBEsol+U, with a U of 2.8 eV on Cr and 6.2 eV on Ni, so the longitudinal modes and the highest frequency are less sure than the rest.", "The optical frequencies at Γ are without the shift of the longitudinal modes.", "The sums over the modes are given whether or not the crystal survives to each temperature, and leave out anharmonicity, thermal expansion and the spins' part.", "An instability between the calculated wavevectors could be missed, as could a weak one to a uniform strain.", "The Debye temperature is that of a Debye spectrum with the same mean frequency, and can lie far from the usual one, which rests on the sound waves.", "The dispersion's lines are in the reciprocal axes of the conventional cell, and run from Γ up to the wave that doubles the primitive cell. A point with * is interpolated, which is least sure for the lowest branches, and can make a real mode imaginary. At ζ = 0 the longitudinal modes have their shift for that direction. The moments make some equivalent directions unlike. Each line is only one of those, and its indices don't say which.", "The remaining notes are on the crystal's structure and ground state.", "In our tests on oxides, the gap in r²SCAN with a U missed measured ones by 0.5 eV on average, and was about as often too wide as too narrow.", "r²SCAN+U can choose the wrong magnetic order, or give one to a crystal that really has none."], "caution": "The crystal's structure or ground state is in some doubt; see the notes after the results.", "values": {"has_imaginary_modes": false, "highest_frequency_cm-1": 810, "optical_frequencies_at_gamma_cm-1": [162, 164, 166, 168, 184, 184, 199, 223, 224, 224, 231, 241, 241, 244, 257, 257, 270, 276, 287, 304, 304, 304, 312, 322, 322, 333, 333, 368, 375, 376, 376, 379, 397, 401, 410, 413, 416, 416, 420, 429, 429, 432, 435, 435, 444, 453, 453, 461, 468, 471, 480, 480, 482, 494, 494, 507, 508, 513, 555, 555, 559, 568, 568, 576, 583, 658, 666, 666, 670, 673, 677, 692, 695, 695, 704, 711, 722, 722, 753, 758, 758], "highest_longitudinal_frequency_at_gamma_cm-1": 807, "frequencies_at_zone_boundary_cm-1": {"Z": [94, 94, 94, 94, 159, 159, 183, 183, 192, 192, 208, 208, 230, 230, 237, 237, 248, 248, 255, 255, 273, 273, 296, 296, 300, 300, 336, 336, 361, 361, 368, 368, 387, 387, 395, 395, 401, 401, 403, 403, 426, 426, 428, 428, 436, 436, 445, 445, 458, 458, 460, 460, 464, 464, 473, 473, 500, 500, 520, 520, 548, 548, 554, 554, 573, 573, 584, 584, 665, 665, 671, 671, 684, 684, 690, 690, 704, 704, 724, 724, 749, 749, 790, 790], "X": [122, 126, 132, 132, 167, 181, 186, 193, 194, 198, 210, 214, 220, 226, 231, 234, 236, 240, 250, 254, 260, 275, 291, 315, 329, 341, 342, 358, 360, 360, 368, 376, 376, 380, 383, 386, 388, 389, 404, 405, 409, 410, 416, 427, 431, 439, 446, 449, 450, 455, 461, 461, 464, 470, 481, 489, 501, 521, 526, 528, 536, 540, 544, 550, 560, 566, 583, 596, 659, 661, 667, 672, 677, 684, 688, 700, 707, 709, 717, 732, 744, 754, 776, 810], "R": [132, 132, 134, 134, 161, 161, 166, 166, 183, 183, 219, 219, 230, 230, 241, 241, 248, 248, 261, 261, 268, 268, 279, 279, 342, 342, 356, 356, 362, 362, 370, 370, 384, 384, 386, 386, 393, 393, 402, 402, 410, 410, 420, 420, 429, 429, 440, 440, 452, 452, 457, 457, 466, 466, 472, 472, 518, 518, 539, 539, 542, 542, 552, 552, 564, 564, 578, 578, 661, 661, 673, 673, 685, 685, 693, 693, 703, 703, 709, 709, 755, 755, 802, 802], "M": [155, 158, 163, 163, 167, 167, 178, 179, 216, 218, 221, 221, 234, 240, 240, 246, 249, 260, 260, 267, 285, 290, 290, 314, 323, 325, 325, 325, 347, 347, 348, 350, 367, 384, 386, 390, 390, 407, 407, 416, 419, 420, 420, 429, 444, 448, 448, 450, 460, 460, 463, 471, 474, 476, 476, 487, 487, 488, 490, 496, 514, 552, 552, 572, 573, 580, 580, 586, 661, 662, 670, 670, 680, 680, 688, 708, 717, 720, 725, 725, 728, 758, 758, 783], "A": [170, 170, 172, 172, 181, 181, 191, 191, 198, 198, 199, 199, 212, 212, 228, 228, 260, 260, 264, 264, 286, 286, 306, 306, 334, 334, 338, 338, 356, 356, 358, 358, 367, 367, 385, 385, 392, 392, 411, 411, 419, 419, 426, 426, 431, 431, 442, 442, 447, 447, 470, 470, 482, 482, 493, 493, 499, 499, 501, 501, 536, 536, 559, 559, 566, 566, 582, 582, 658, 658, 666, 666, 689, 689, 689, 689, 720, 720, 728, 728, 749, 749, 774, 774]}, "dispersion_cm-1": {"(ζ, 0, 0)": {"ζ = 0": [0, 0, 0, 162, 164, 166, 168, 184, 184, 199, 223, 224, 225, 231, 241, 241, 244, 257, 257, 270, 276, 287, 304, 304, 304, 312, 322, 323, 333, 335, 368, 375, 375, 376, 379, 397, 401, 410, 413, 416, 419, 420, 429, 430, 432, 435, 439, 444, 453, 461, 468, 471, 479, 480, 482, 492, 494, 499, 507, 508, 513, 555, 559, 563, 568, 576, 583, 586, 658, 666, 670, 673, 677, 692, 694, 695, 704, 711, 722, 722, 742, 753, 758, 807], "ζ = 1/4*": [63, 68, 121, 162, 164, 178, 179, 185, 190, 192, 203, 210, 226, 227, 232, 240, 245, 253, 260, 264, 269, 281, 296, 310, 315, 326, 330, 338, 342, 348, 364, 369, 376, 382, 387, 389, 397, 403, 410, 415, 418, 423, 424, 428, 430, 434, 439, 442, 451, 453, 464, 469, 477, 479, 483, 492, 495, 505, 511, 515, 520, 552, 557, 559, 569, 570, 578, 593, 658, 663, 669, 674, 675, 687, 692, 698, 701, 710, 718, 733, 747, 754, 761, 809], "ζ = 1/2": [122, 126, 132, 132, 167, 181, 186, 193, 194, 198, 210, 214, 220, 226, 231, 234, 236, 240, 250, 254, 260, 275, 291, 315, 329, 341, 342, 358, 360, 360, 368, 376, 376, 380, 383, 386, 388, 389, 404, 405, 409, 410, 416, 427, 431, 439, 446, 449, 450, 455, 461, 461, 464, 470, 481, 489, 501, 521, 526, 528, 536, 540, 544, 550, 560, 566, 583, 596, 659, 661, 667, 672, 677, 684, 688, 700, 707, 709, 717, 732, 744, 754, 776, 810]}, "(ζ, ζ, 0)": {"ζ = 0": [0, 0, 0, 162, 164, 166, 168, 184, 184, 199, 223, 224, 225, 231, 241, 241, 244, 257, 257, 270, 276, 287, 304, 304, 304, 312, 322, 323, 333, 335, 368, 375, 375, 376, 379, 397, 401, 410, 413, 416, 419, 420, 429, 430, 432, 435, 439, 444, 453, 461, 468, 471, 479, 480, 482, 492, 494, 499, 507, 508, 513, 555, 559, 563, 568, 576, 583, 586, 658, 666, 670, 673, 677, 692, 694, 695, 704, 711, 722, 722, 742, 753, 758, 807], "ζ = 1/4*": [94, 97, 161, 169, 176, 177, 182, 185, 192, 195, 206, 211, 215, 220, 232, 239, 244, 252, 265, 268, 275, 286, 295, 302, 308, 329, 333, 337, 355, 357, 365, 369, 375, 380, 384, 385, 390, 398, 413, 415, 417, 424, 426, 427, 432, 434, 439, 440, 449, 457, 461, 467, 478, 480, 484, 489, 493, 502, 503, 517, 533, 543, 546, 562, 563, 578, 584, 591, 659, 666, 670, 674, 674, 683, 695, 700, 701, 711, 726, 728, 747, 752, 762, 802], "ζ = 1/2": [155, 158, 163, 163, 167, 167, 178, 179, 216, 218, 221, 221, 234, 240, 240, 246, 249, 260, 260, 267, 285, 290, 290, 314, 323, 325, 325, 325, 347, 347, 348, 350, 367, 384, 386, 390, 390, 407, 407, 416, 419, 420, 420, 429, 444, 448, 448, 450, 460, 460, 463, 471, 474, 476, 476, 487, 487, 488, 490, 496, 514, 552, 552, 572, 573, 580, 580, 586, 661, 662, 670, 670, 680, 680, 688, 708, 717, 720, 725, 725, 728, 758, 758, 783]}, "(0, 0, ζ)": {"ζ = 0": [0, 0, 0, 162, 164, 166, 168, 184, 184, 199, 223, 224, 224, 231, 241, 241, 246, 257, 257, 270, 276, 288, 304, 304, 304, 312, 322, 322, 333, 333, 368, 375, 375, 375, 384, 397, 401, 411, 413, 416, 416, 429, 429, 432, 435, 435, 437, 444, 453, 453, 461, 468, 471, 480, 480, 489, 494, 494, 508, 513, 553, 555, 555, 559, 568, 568, 576, 583, 666, 666, 670, 673, 676, 683, 695, 695, 704, 711, 722, 722, 753, 758, 758, 792], "ζ = 1/4*": [48, 48, 84, 134, 135, 178, 183, 184, 184, 203, 216, 217, 227, 233, 236, 246, 249, 249, 252, 262, 267, 292, 294, 294, 301, 307, 329, 332, 341, 350, 370, 372, 376, 386, 389, 395, 399, 404, 410, 417, 419, 425, 427, 432, 435, 436, 440, 445, 453, 454, 461, 467, 472, 474, 476, 481, 493, 506, 506, 515, 551, 554, 554, 557, 567, 575, 578, 584, 664, 667, 668, 674, 678, 685, 690, 694, 703, 709, 715, 739, 739, 753, 777, 793], "ζ = 1/2": [94, 94, 94, 94, 159, 159, 183, 183, 192, 192, 208, 208, 230, 230, 237, 237, 248, 248, 255, 255, 273, 273, 296, 296, 300, 300, 336, 336, 361, 361, 368, 368, 387, 387, 395, 395, 401, 401, 403, 403, 426, 426, 428, 428, 436, 436, 445, 445, 458, 458, 460, 460, 464, 464, 473, 473, 500, 500, 520, 520, 548, 548, 554, 554, 573, 573, 584, 584, 665, 665, 671, 671, 684, 684, 690, 690, 704, 704, 724, 724, 749, 749, 790, 790]}}, "density_of_states": {"bin_width_cm-1": 50, "percent_of_modes": [0, 1, 3, 8, 10, 7, 6, 11, 13, 10, 6, 7, 0, 9, 6, 3, 1]}, "mean_frequency_cm-1": 430, "mean_frequency_by_element_cm-1": {"Ni": 240, "Al": 451, "Cr": 327, "O": 497}, "debye_temperature_of_the_mean_frequency_K": 824, "widest_gap_cm-1": 61, "branch_groups": [{"branches": 68, "range_cm-1": [0, 596], "kinetic_energy_percent": {"O": 52, "Ni": 18, "Cr": 17, "Al": 13}}, {"branches": 16, "range_cm-1": [657, 810], "kinetic_energy_percent": {"O": 77, "Al": 21}}], "zero_point_energy_meV_per_atom": 79.9, "vibrational_free_energy_meV_per_atom": {"50 K": 80, "100 K": 79, "200 K": 74, "298 K": 63, "600 K": -4, "1000 K": -147}, "vibrational_entropy_J_per_K_mol_atoms": {"50 K": 0.3, "100 K": 2.0, "200 K": 7.8, "298 K": 13.8, "600 K": 28.0, "1000 K": 40.0}, "isochoric_heat_capacity_J_per_K_mol_atoms": {"50 K": 0.9, "100 K": 4.6, "200 K": 12.6, "298 K": 17.4, "600 K": 22.6, "1000 K": 24.0}, "isochoric_specific_heat_at_298_K_J_per_g_K": 0.605, "mean_on_site_force_constant_N_per_m": {"Ni": 231, "Al": 377, "Cr": 387, "O": 257}, "rms_displacement_along_one_axis_at_298_K_Å": {"Ni": 0.06, "Al": 0.057, "Cr": 0.053, "O": 0.064}, "rms_displacement_along_one_axis_at_0_K_Å": {"Ni": 0.037, "Al": 0.041, "Cr": 0.035, "O": 0.05}, "rms_displacement_by_axis_at_298_K_Å": {"Ni": {"c": 0.06, "perpendicular to c": 0.06}, "Al": {"c": 0.057, "perpendicular to c": 0.057}, "Cr": {"c": 0.053, "perpendicular to c": 0.053}, "O": {"c": 0.065, "perpendicular to c": 0.064}}}, "structure": {"cell": {"a": 5.78, "c": 8.155}, "sites": [["Ni", "4a", 0, 0.2463, 0], ["Al", "4c", 0.2511, 0.2511, 0.375], ["Cr", "4b", 0.5, 0.2475, 0], ["O", "8d", 0.0047, 0.2588, 0.7469], ["O", "8d", 0.258, 0.4971, 0.9945]], "relaxed_in": "r²SCAN+U (U = 2.4 eV on Ni and 1 eV on Cr)", "starting_structure": "a calculated one from the Open Quantum Materials Database"}, "ground_state": {"method": "r²SCAN+U", "program": "dft", "energy_above_hull_meV_per_atom": 0, "magnetic_order": "antiferromagnetic"}, "notes_on_the_results": {"notes": ["The zone's boundary is listed only where a wave doubles the cell. The softest mode there has 33% of its kinetic energy on Ni, 30% on O, 25% on Cr and 12% on Al, and moves the atoms mostly perpendicular to c.", "The forces are those of its calculated antiferromagnetic order at 0 K.", "The remaining notes are on the crystal's structure and ground state.", "In rougher runs, whose k-points may differ, another magnetic order lies only 1.7 meV per Ni or Cr atom above the one that is given, and has a gap in r²SCAN+U that is about 0.3 eV narrower."]}, "run_times": {"this_property": ["r²SCAN+U single point, 190 runs (spin-polarised): from 18 s (56 atoms, 16 k-points) to 1.9 min (112 atoms, 8 k-points) on 16 vCPUs, summing to 2.3 h.", "PBEsol+U single point, 2 runs (56 atoms, spin-polarised): 16 s (3×3×3 k-mesh) and 45 s (96 k-points) on 16 vCPUs (AMD EPYC).", "PBEsol+U relaxation (56 atoms, 3×3×3 k-mesh, spin-polarised, 4 steps): 20 s on 16 vCPUs (AMD EPYC).", "PBEsol+U single point with band energies, 2 runs (56 atoms, 96 k-points, spin-polarised): 65 s (bands at 32 k-points) and 87 s (bands at 18 k-points) on 16 vCPUs (AMD EPYC).", "PBEsol+U DFPT permittivity and Born charges with their ground state (56 atoms, 3×3×3 k-mesh, further k-points of its own for the field's response, spin-polarised): 1.9 min on 16 vCPUs (AMD EPYC).", "phonopy, phonon spectrum and thermal properties from given force constants (28 atoms): 6 s on 4 vCPUs (AMD EPYC).", "phonopy, phonon density of states from given force constants (28 atoms): 3 s on 4 vCPUs (AMD EPYC).", "phonopy, phonon dispersion from given force constants (28 atoms): 2 s on 4 vCPUs (AMD EPYC).", "Together these used 38 vCPU-hours."]}}